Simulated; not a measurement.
{"formula": "ZnMnF6", "space_group": "P-31c", "property": "orbital make-up of the electronic states", "method": {"name": "r²SCAN+U (U = 1.7 eV on Mn), with Löwdin's projections of the states", "program": "our DFT code", "known_error": "In our tests on eleven compounds of Cr to Ni, VASP's U, which acts on other orbitals than our DFT code's, gave the d states 1 to 9 points more of the valence edge, in one made the lowest empty state another band's, and moved the d states' centre up by up to 0.4 eV and the anion's p down by up to 0.6 in the five where those were compared, while another choice of orbitals often changes a share by 10 to 60% of itself."}, "notes": ["Our DFT code projects the states on free atoms' orbitals, made orthogonal by Löwdin's method, and our own script averages over energy, so counts and shares are approximate.", "A shell's centre is the mean energy of the middle 80% of its filled states, over all its element's atoms, and its marks are the means around their 10% and 90% points. Its count includes its share of the bonds, so a formally empty shell has one too.", "What a shell has below the lowest energy that is counted, as in the 2s bands of N, O and F, is left out, so its count can be short.", "In our tests against measurement (in arXiv:1505.05245 and arXiv:2007.11150), r²SCAN put the d states of Zn and Cd 1.6 to 3.2 eV too high.", "Energies are from the valence-band top, and states are counted down to −12 eV, or −17 for Zn 3d. A shell may have gaps between its marks, so its centre is a mean and needn't be a level. Weight in a distant band can pull a mark far out, and the centre too.", "The U lowers the filled states of the shell that it acts on and raises the empty ones, so these figures depend on its size.", "The shares of the highest filled and the lowest empty state are means over any states that are degenerate with them. Those within 0.3 eV can differ, since a flatter band nearby can outweigh that state.", "The rest of the states lies in shells that aren't named, such as most elements' outer s, or in no orbital, as between the atoms. Most metals' empty p shells aren't projected on, so their neighbours' counts and shares take in part of that weight.", "The remaining notes are on the crystal's structure and ground state.", "In our tests on five chlorides and bromides, the gap in r²SCAN with a U was up to 1.5 eV too narrow. We have tested no fluoride, whose gap may be several eV too narrow.", "r²SCAN+U can choose the wrong magnetic order, or give one to a crystal that really has none."], "caution": "The crystal's structure or ground state is in some doubt; see the notes after the results.", "values": {"filled_shells": {"Zn 3d": {"electrons_per_atom": 9.9, "centre_eV": -2.47, "lower_mark_eV": -4.3, "upper_mark_eV": -0.5}, "Mn 3d": {"electrons_per_atom": 4.6, "centre_eV": -3.47, "lower_mark_eV": -5.1, "upper_mark_eV": -0.4}, "F 2p": {"electrons_per_atom": 5.6, "centre_eV": -2.17, "lower_mark_eV": -4.6, "upper_mark_eV": -0.4}}, "shares_within_0.3_eV_of_the_valence_band_top_percent": {"F 2p": 66, "Zn 3d": 22, "Mn 3d": 10, "the rest": 1}, "shares_within_0.3_eV_of_the_conduction_band_bottom_percent": {"Mn 3d": 60, "F 2p": 32, "the rest": 8}, "shares_of_the_highest_filled_state_percent": {"F 2p": 68, "Mn 3d": 19, "Zn 3d": 11, "the rest": 1}, "shares_of_the_lowest_empty_state_percent": {"Mn 3d": 60, "F 2p": 29, "the rest": 10}, "other_spins_edge_below_the_valence_band_top_eV": 0.01, "other_spins_edge_above_the_conduction_band_bottom_eV": 0.98, "top_and_bottom_have_opposite_spins": false}, "structure": {"cell": {"a": 4.831, "c": 9.017}, "sites": [["Zn", "2c", "1/3", "2/3", 0.25], ["Mn", "2b", 0, 0, 0], ["F", "12i", 0.0167, 0.314, 0.1168]], "relaxed_in": "r²SCAN+U (U = 1.7 eV on Mn)", "starting_structure": "a calculated one from the Alexandria database"}, "ground_state": {"method": "r²SCAN+U", "program": "our DFT code", "energy_above_hull_meV_per_atom": 8, "magnetic_order": "ferromagnetic", "kind_of_order_is_decided_in_this_method": false}, "notes_on_the_results": {"notes": ["The remaining notes are on the crystal's structure and ground state.", "The crystal lies 8 meV per atom above another structure of this formula, one from the Materials Project in space group R-3.", "The magnetic order is undecided, since the lowest states are too close to rank with confidence.", "The gap depends on the order: in r²SCAN+U and on the same k-points, another state, with opposed spins and no net moment, has a gap that is 0.14 eV wider."]}, "run_times": {"this_property": ["Our DFT code, r²SCAN+U single point with density of states (16 atoms, 108 k-points, 1,014-point k-mesh for the density of states, spin-polarised): 22 s on 16 vCPUs (AMD EPYC)."]}}